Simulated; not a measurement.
{"formula": "Rb2CdP2O7", "space_group": "P2_1/c", "property": "orbital make-up of the electronic states", "method": {"name": "r²SCAN, with Löwdin's projections of the states", "program": "our DFT code", "known_error": "In our tests on 61 crystals, our DFT code and VASP agreed within 0.05 eV on a centre and 1 point on a share nine times in ten, but another choice of orbitals often changes a share by 10 to 60% of itself, and typically moves a centre by 0.1 eV, or by 0.3 for an early metal's d and 0.7 for a metal's p."}, "notes": ["Our DFT code projects the states on free atoms' orbitals, made orthogonal by Löwdin's method, and our own script averages over energy, so counts and shares are approximate.", "A shell's centre is the mean energy of the middle 80% of its filled states, over all its element's atoms, and its marks are the means around their 10% and 90% points. Its count includes its share of the bonds, so a formally empty shell has one too.", "What a shell has below the lowest energy that is counted, as in the 2s bands of N, O and F, is left out, so its count can be short.", "In our tests against measurement (in arXiv:1505.05245 and arXiv:2007.11150), r²SCAN put the d states of Zn and Cd 1.6 to 3.2 eV too high.", "Energies are from the valence-band top, and states are counted down to −12 eV, or −17 for Rb 4p and Cd 4d. A shell may have gaps between its marks, so its centre is a mean and needn't be a level. Weight in a distant band can pull a mark far out, and the centre too.", "The shares of the highest filled and the lowest empty state are means over any states that are degenerate with them. Those within 0.3 eV can differ, since a flatter band nearby can outweigh that state.", "These states are calculated without spin–orbit coupling, which would split Rb 4p.", "The remaining notes are on the crystal's structure and ground state.", "The gap in r²SCAN is typically 20 to 30% too narrow, by our tests."], "caution": "Some of these results are doubtful; see the notes after them.", "structure": {"cell": {"a": 5.391, "b": 9.946, "c": 15.614, "beta": 92.59}, "sites": [["Rb", "4e", 0.2152, 0.1553, 0.0749], ["Rb", "4e", 0.2373, 0.0204, 0.389], ["Cd", "4e", 0.2397, 0.1142, 0.8126], ["P", "4e", 0.2607, 0.7249, 0.2733], ["P", "4e", 0.2549, 0.7451, 0.5873], ["O", "4e", 0.016, 0.7037, 0.7876], ["O", "4e", 0.0893, 0.6232, 0.6001], ["O", "4e", 0.162, 0.659, 0.0189], ["O", "4e", 0.2439, 0.6646, 0.1764], ["O", "4e", 0.294, 0.6017, 0.3303], ["O", "4e", 0.4798, 0.6795, 0.782], ["O", "4e", 0.4712, 0.2082, 0.9188]], "relaxed_in": "r²SCAN", "starting_structure": "a calculated one from the Materials Project"}, "values": {"filled_shells": {"Rb 4p": {"electrons_per_atom": 6.0, "centre_eV": -8.53, "lower_mark_eV": -8.8, "upper_mark_eV": -8.2}, "Cd 4d": {"electrons_per_atom": 9.9, "centre_eV": -5.99, "lower_mark_eV": -6.9, "upper_mark_eV": -3.8}, "P 3p": {"electrons_per_atom": 1.1, "centre_eV": -4.82, "lower_mark_eV": -8.5, "upper_mark_eV": -2.1}, "O 2p": {"electrons_per_atom": 5.1, "centre_eV": -2.5, "lower_mark_eV": -6.4, "upper_mark_eV": -0.4}}, "shares_within_0.3_eV_of_the_valence_band_top_percent": {"O 2p": 97, "Cd 4d": 2, "the rest": 2}, "shares_within_0.3_eV_of_the_conduction_band_bottom_percent": {"O 2p": 5, "P 3p": 1, "the rest": 94}, "shares_of_the_highest_filled_state_percent": {"O 2p": 96, "Cd 4d": 3, "the rest": 2}, "shares_of_the_lowest_empty_state_percent": {"O 2p": 3, "P 3p": 1, "the rest": 96}}, "ground_state": {"method": "r²SCAN", "program": "our DFT code", "energy_above_hull_meV_per_atom": 0, "magnetic_order": "none"}, "notes_on_the_results": {"notes": ["The highest energy at which Rb 4p holds most of the states is −8.21 eV, and the next band begins 0.75 eV above that.", "The rest of the states lies in shells that aren't named, such as most elements' outer s, or in no orbital, as between the atoms. At the conduction-band bottom it is so large that the named shells are a poor description. Most metals' empty p shells aren't projected on, so their neighbours' counts and shares take in part of that weight."]}, "run_times": {"this_property": ["Our DFT code, r²SCAN single point with density of states (48 atoms, 45 k-points, 264-point k-mesh for the density of states): 2.8 min on 16 vCPUs (AMD EPYC)."]}}